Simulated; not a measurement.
{"formula": "Sc2S3", "space_group": "P-1", "property": "point defect", "of": {"defect": "O on S's site", "site": ["S", "2i", 0.343, 0.6171, 0.1213]}, "method": {"name": "DD-RSH-CAM supercell at one k-point, with the atoms held where r²SCAN left them after a search in PBEsol, and corrected for its size", "program": "VASP 6.6.1, with our DFT code for the band gap and the permittivities, and pydefect 0.10.1 for the correction"}, "notes": ["VASP then ran DD-RSH-CAM on four of the defect's structures and on the perfect cell, with the atoms held. Those are the states that were stable in r²SCAN or might become so, and the hybrid hasn't tested any other charge. The valence-band top is the perfect cell's highest level, moved by r²SCAN's step from its k-point to the true top, and the gap of 2.6 eV is DD-RSH-CAM's by our DFT code. DD-RSH-CAM's share of exact exchange falls from 100% at short range to 14% at long range, which is the inverse of the crystal's electronic permittivity, and is half way between at 0.4 Å.", "An electron that might trap itself beside it wasn't sought.", "The remaining notes are on the crystal's structure and ground state.", "The gap in r²SCAN is typically 20 to 30% too narrow, by our tests."], "caution": "Some of these results are doubtful; see the notes after them.", "values": {"stable_charges": null, "transition_levels": null}, "structure": {"cell": {"a": 6.41, "b": 6.409, "c": 12.266, "alpha": 79.98, "beta": 85.02, "gamma": 60.04}, "sites": [["Sc", "1a", 0, 0, 0], ["Sc", "1g", 0, 0.5, 0.5], ["Sc", "2i", 0.3324, 0.3327, 0], ["Sc", "2i", 0.3329, 0.8409, 0.4778], ["Sc", "2i", 0.3349, 0.7474, 0.7531], ["S", "2i", 0.0086, 0.7069, 0.8806], ["S", "2i", 0.0258, 0.1134, 0.6186], ["S", "2i", 0.3214, 0.4858, 0.6185], ["S", "2i", 0.3335, 0.0309, 0.8806], ["S", "2i", 0.343, 0.6171, 0.1213], ["S", "2i", 0.3467, 0.218, 0.3815]], "relaxed_in": "r²SCAN", "starting_structure": "a guess, made by putting other elements into another crystal's structure, and relaxing or resizing it with learned potentials"}, "ground_state": {"method": "r²SCAN", "program": "our DFT code", "energy_above_hull_meV_per_atom": 12, "magnetic_order": "none"}, "notes_on_the_results": {"notes": ["Charges from +2 to −2 were calculated, in a supercell of 60 atoms whose images lie 11.1 Å apart. There, at one mean-value k-point, away from Γ, VASP relaxed 21 defect structures with PBEsol, and then, with r²SCAN, the best at each charge that the defect held. A relaxation stops, often at its first step in the second functional, once it is predicted to gain under 4 meV more in the first or 8 meV in the second, and that gain is counted. One that runs out of steps may have up to 50 meV left. The size correction (after Kumagai and Oba) uses a static permittivity of 19 to 20 by axis. Of three sites it is on the one that is lowest at a charge of 0, by 0.29 and 0.32 eV in PBEsol. Its other charges were started only there, and on another site its levels may differ. Of the six sites that S has, only three were calculated.", "Its levels in DD-RSH-CAM aren't settled, since at a charge of −1 a carrier has a wide orbital, which in so small a cell gains up to 0.2 eV too much by exchange with itself.", "Counting from the valence-band top, the study from r²SCAN's energies, in HSE06's gap of 2.2 eV, has no level in the gap.", "These further numbers aren't settled. By DD-RSH-CAM's own states, at +2, 0, −1 and −2, (0/−1) lies 0.02 eV below the conduction-band bottom. The energy of so spread an electron depends on the cell. At its one k-point, the perfect crystal's lowest empty level lies 0.18 eV above the conduction-band bottom, and the electron gains up to 0.24 eV by exchange with itself.", "The remaining notes are on the crystal's structure and ground state.", "The crystal lies 12 meV per atom above another structure of this formula, one from the Materials Project in space group Fddd."], "on_the_method": {"known_error": "This sort of defect wasn't checked systematically, but donors' levels deeper than 0.1 eV were 0.4 eV from measured ones on average, and anion vacancies' 0.2 eV."}}, "run_times": {"this_property": ["Our DFT code, r²SCAN DFPT permittivity and Born charges with their ground state (20 atoms, 40 k-points, further k-points of its own for the field's response): 47 s on 16 vCPUs (AMD EPYC).", "Our DFT code, RPA@r²SCAN dielectric matrix at one q-point with its ground state (20 atoms, 4 k-points, 1,793 empty bands, 150 eV screening cutoff): 1.9 min on 16 vCPUs (AMD EPYC).", "Our DFT code, DD-RSH-CAM single point (20 atoms, 30 k-points): 3.0 min on 32 vCPUs (AMD EPYC).", "Our DFT code, DD-RSH-CAM's screened stand-in single point with band energies (20 atoms, 30 k-points, bands at 5 k-points): 4.1 min on 32 vCPUs (AMD EPYC).", "Our DFT code, r²SCAN single point (20 atoms, 24 k-points): 12 s on 4 vCPUs (AMD EPYC).", "Our DFT code, HSE06 single point with band energies (20 atoms, 30 k-points, bands at 5 k-points): 3.9 min on 32 vCPUs (AMD EPYC).", "Our DFT code, r²SCAN single point with band energies (20 atoms, 60 k-points, bands at 4 k-points): 14 s on 16 vCPUs (AMD EPYC).", "Our DFT code, r²SCAN DFPT Γ-point phonons, permittivity and Born charges with their ground state (20 atoms, 40 k-points, further k-points of its own for the field's response): 1.8 min on 16 vCPUs (AMD EPYC).", "pydefect, finite-size charge corrections, 27 runs: 2 to 3 s each on 4 vCPUs, summing to 60 s.", "Its runs, timed or not, include those on the perfect crystal, and the semilocal search for the defect's structures."]}}